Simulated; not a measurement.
{"formula": "Ti5Os4Be", "space_group": "P4/mmm", "property": "orbital make-up of the electronic states", "method": {"name": "r²SCAN, with Löwdin's projections of the states", "program": "our DFT code", "known_error": "In our tests on 61 crystals, our DFT code and VASP agreed within 0.05 eV on a centre and 1 point on a share nine times in ten, but another choice of orbitals often changes a share by 10 to 60% of itself, and typically moves a centre by 0.1 eV, or by 0.3 for an early metal's d and 0.7 for a metal's p."}, "notes": ["Our DFT code projects the states on free atoms' orbitals, made orthogonal by Löwdin's method, and our own script averages over energy, so counts and shares are approximate.", "A shell's centre is the mean energy of the middle 80% of its filled states, over all its element's atoms, and its marks are the means around their 10% and 90% points. Its count includes its share of the bonds, so a formally empty shell has one too.", "Energies are from the Fermi level, and states are counted down to −12 eV, or −17 for Ti 3d. A shell may have gaps between its marks, so its centre is a mean and needn't be a level. Weight in a distant band can pull a mark far out, and the centre too.", "Densities of states are of both spins, and are converged to about 5%, except beside narrow peaks and in dips. Those at the Fermi level are averaged over about 0.1 eV, so beside a steep edge they take in its tail.", "The rest of the states lies in shells that aren't named, such as most elements' outer s, or in no orbital, as between the atoms. Most metals' empty p shells aren't projected on, so their neighbours' counts and shares take in part of that weight.", "These states are calculated without spin–orbit coupling, which would split Os 5d."], "values": {"filled_shells": {"Ti 3d": {"electrons_per_atom": 2.8, "centre_eV": -2.67, "lower_mark_eV": -4.9, "upper_mark_eV": -0.8}, "Os 5d": {"electrons_per_atom": 7.0, "centre_eV": -3.19, "lower_mark_eV": -4.9, "upper_mark_eV": -1.6}}, "states_at_the_fermi_level_per_eV_per_atom": 0.15, "mean_states_per_eV_per_atom_in_ranges_from_the_fermi_level": {"−1.5 to 0 eV": 0.53, "−0.3 to 0 eV": 0.15, "0 to 0.3 eV": 0.19, "0 to 1.5 eV": 0.86}, "shares_at_the_fermi_level_percent": {"Ti 3d": 56, "Os 5d": 14, "the rest": 29}, "states_at_the_fermi_level_per_eV_per_atom_of_its_element": {"Ti 3d": 0.16, "Os 5d": 0.053}}, "structure": {"cell": {"a": 3.073, "c": 15.088}, "sites": [["Ti", "1a", 0, 0, 0], ["Ti", "2g", 0, 0, 0.2041], ["Ti", "2g", 0, 0, 0.4071], ["Os", "2h", 0.5, 0.5, 0.1025], ["Os", "2h", 0.5, 0.5, 0.3079], ["Be", "1d", 0.5, 0.5, 0.5]], "relaxed_in": "r²SCAN", "starting_structure": "a calculated one from the Alexandria database"}, "ground_state": {"method": "r²SCAN", "program": "our DFT code", "energy_above_hull_meV_per_atom": 13, "magnetic_order": "none"}, "notes_on_the_results": {"notes": ["Within 1.5 eV of the Fermi level the density of states, per eV and atom and averaged over about 0.1 eV, is highest (2.03) at the upper end of that range. Within 1.5 eV of the Fermi level it is lowest (0.12) at −0.05 eV."]}, "run_times": {"this_property": ["Our DFT code, r²SCAN single point with density of states (10 atoms, 432 k-points, 2,205-point k-mesh for the density of states): 20 s on 16 vCPUs (Intel Xeon)."]}}